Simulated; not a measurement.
{"formula": "CaCrO3", "space_group": "C2/c", "property": "altermagnetism and spin splitting", "method": {"name": "r²SCAN+U (U = 1 eV on Cr)", "program": "dft", "known_error": "Its classing of a given order agreed with a second analysis for all 137 antiferromagnets in our tests, so it is as sure as the calculated order and structure."}, "notes": ["The remaining notes are on the crystal's structure and ground state.", "r²SCAN+U can choose the wrong magnetic order, or give one to a crystal that really has none.", "With a U, an order of the d orbitals can distort a crystal far more than it really does."], "caution": "The crystal's structure or ground state is in some doubt; see the notes after the results.", "structure": {"cell": {"a": 9.036, "b": 5.354, "c": 5.335, "beta": 125.67}, "sites": [["Ca", "4e", 0, 0.2414, 0.25], ["Cr", "4c", 0.25, 0.25, 0], ["O", "4e", 0, 0.6779, 0.25], ["O", "8f", 0.2105, 0.0032, 0.6979]], "relaxed_in": "r²SCAN+U (U = 1 eV on Cr)", "starting_structure": "a calculated one from the Open Quantum Materials Database"}, "values": {"is_altermagnet": false, "largest_spin_moment_within_a_sphere_μB": 1.62, "best_other_order_less_best_altermagnet_meV_per_magnetic_atom": -39}, "measured": ["Measured on CaCrO3 (orthorhombic perovskite, Pnma): ordered moment 1.09 μB (for Cr).", "Measured on CaCrO3 (perovskite, Pnma): ordered moment 1.2 μB (for Cr, quoted experimental value)."], "ground_state": {"method": "r²SCAN+U", "program": "dft", "energy_above_hull_meV_per_atom": 56, "magnetic_order": "antiferromagnetic"}, "notes_on_the_results": {"notes": ["In the calculated order, spins are parallel out to 3.67 Å, and opposed in all of the Cr–Cr pairs at 3.78 Å and in all at 5.25 Å. The real crystal's pattern can be another.", "It isn't an altermagnet, since a translation takes one spin's atoms to the other's, which makes the two spins' bands the same at every k-point. Of the orders that were searched, the best altermagnet lies 39 meV per Cr higher. That compares the best order of each sort on the structure and k-points of the search's rougher runs, and so leaves out what each gains by relaxing.", "The remaining notes are on the crystal's structure and ground state.", "The crystal's relaxation began in space group R-3c with 10 atoms in the primitive cell, and didn't keep that symmetry.", "Another structure of this formula, one from the Materials Project in space group Pnma, lies 11 meV per atom below the crystal.", "In our tests on oxides of tetravalent or pentavalent Cr, so narrow a gap in r²SCAN with a U was typically a quarter of HSE06's. So it may be several times too narrow, though the only one that we could set against measurement was too wide."]}}